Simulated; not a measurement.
{"formula": "RbPbYCl6", "space_group": "P-31c", "property": "spin–orbit splittings at the band edges", "method": {"name": "r²SCAN with spin–orbit coupling", "program": "dft", "known_error": "In our tests on 11 semiconductors with no atom heavier than tellurium, r²SCAN's split-off energies were typically 5% under the measured ones (in Carrier and Wei, arXiv:cond-mat/0403409), while its gaps are usually too narrow, and its spin splittings have had only one test against measurement (Sakano et al., arXiv:1205.3005)."}, "notes": ["The bands, and so the gap, were made self-consistent with spin–orbit coupling, with no atom moved.", "The crystal has an inversion, which with time reversal keeps every level twofold, so no band's spins are split.", "The ground state's gap with the coupling is from another run, whose band edges were sought in another way.", "Coordinates of k are in the reciprocal axes of the conventional cell.", "The remaining notes are on the crystal's structure and ground state.", "The gap of a halide in r²SCAN+rVV10 is typically 25 to 35% too narrow, by our tests.", "With spin–orbit coupling a gap in r²SCAN+rVV10 is usually too narrow, so it needn't be nearer the real one than the gap without."], "values": {"r²SCAN_gap_without_the_coupling_eV": 5.03, "r²SCAN_gap_with_the_coupling_eV": 4.17, "valence_top_at": "near k = (0.33, 0.33, 0.33)", "conduction_bottom_at": "near k = (0.33, 0.33, 0.33)", "valence_spin_splitting_meV": 0, "valence_spin_splitting_coefficient_α_eV_Å": 0, "conduction_spin_splitting_meV": 0, "conduction_spin_splitting_coefficient_α_eV_Å": 0}, "structure": {"cell": {"a": 7.298, "c": 13.123}, "sites": [["Rb", "2b", 0, 0, 0], ["Pb", "2c", "1/3", "2/3", 0.25], ["Y", "2d", "2/3", "1/3", 0.25], ["Cl", "12i", 0.0251, 0.3849, 0.6338]], "relaxed_in": "r²SCAN+rVV10", "starting_structure": "a calculated one from the Alexandria database"}, "ground_state": {"method": "r²SCAN+rVV10", "program": "dft", "energy_above_hull_meV_per_atom": 49, "magnetic_order": "none"}, "notes_on_the_results": {"notes": ["Without the coupling, neither edge is a threefold level that lies clear of the other bands, so no split-off energy is given."]}, "run_times": {"this_property": ["r²SCAN single point, 2 runs (18 atoms): 20 s (32 k-points) and 27 s (75 k-points) on 4 vCPUs (Intel Xeon).", "r²SCAN single point with band energies, 3 runs (18 atoms, 32 k-points): from 5 s (bands at 21 k-points) to 7 s (bands at 30 k-points) on 16 vCPUs (AMD EPYC), summing to 18 s.", "r²SCAN+SOC single point with band energies (18 atoms, 32 k-points, with a search for the band edges over many further k-points): 13 s on 16 vCPUs (AMD EPYC).", "Together these used 11 vCPU-minutes."]}}